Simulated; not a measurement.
{"formula": "Mn3Pd3Au2", "space_group": "Cmmm", "property": "Mössbauer parameters", "of": {"nucleus": "197Au"}, "method": {"name": "r²SCAN", "program": "dft", "known_error": "Those of linear gold(I) were 11 to 38% too small, and those of square-planar gold(III) up to 1.9 mm/s off, most of all where the measured one is near zero. These runs use the DFT code's usual PAW data, as the ground state did."}, "notes": ["The hyperfine field rests on the calculated magnetic order, leaves out its orbital and dipolar parts, which can be as large, and isn't given as a value. It has hardly been tested at this nucleus, and may be several times off.", "Spin–orbit coupling is left out, which can move the gradients at and beside Au. In our tests it moved some heavy elements' by next to nothing, and Bi's in Bi₂Se₃ by over half.", "The gradients are those of the magnetic state, whose order, uneven filling of the orbitals or slight distortion can give a site a gradient or an asymmetry that the structure's symmetry forbids.", "Where the asymmetry is near 1, the signs and Vzz's axis say little.", "The line was fitted to shifts from −1.47 to +2.45 mm/s, so one outside that range may be further off.", "The remaining notes are on the crystal's structure and ground state.", "r²SCAN can give a metal moments that are too large, or that the real one lacks, and can choose the wrong order.", "r²SCAN's large moments on Mn made several metals' volumes over 5% too large in our tests."], "caution": "The crystal's structure or ground state is in some doubt; see the notes after the results.", "structure": {"cell": {"a": 7.778, "b": 7.909, "c": 4.031}, "sites": [["Mn", "2a", 0, 0, 0], ["Mn", "4j", 0, 0.2682, 0.5], ["Pd", "2b", 0.5, 0, 0], ["Pd", "4h", 0.2299, 0, 0.5], ["Au", "4e", 0.25, 0.25, 0]], "relaxed_in": "r²SCAN", "starting_structure": "a calculated one, made by putting other elements into a structure from the Materials Project or the Crystallography Open Database and relaxing it with the learned potential PET-OMat"}, "values": {"sites": {"Au": {"isomer_shift_mm_per_s": null, "quadrupole_splitting_mm_per_s": 1.46, "Vzz_1e21_V_per_m2": 12.2, "asymmetry": 0.92, "Vzz_axis": "at 21° to its shortest bond (to Mn)", "contact_hyperfine_field_T": null}}}, "ground_state": {"method": "r²SCAN", "program": "dft", "energy_above_hull_meV_per_atom": 12, "magnetic_order": "ferrimagnetic", "kind_of_order_is_decided_in_this_method": false}, "notes_on_the_results": {"notes": ["The parameters are for atoms at rest. Velocities are for the γ ray of 77.3 keV. The splitting has the sign of eQVzz, for the ground level's tabulated quadrupole moment Q of +547 mb (Stone, IAEA, INDC(NDS)-0833, 2021).", "At Au the isomer shift comes out as +2.91 mm/s.", "At Au the calculation gives a contact hyperfine field of −0.4 T, counted as positive along the crystal's net spin moment.", "By Löwdin's projections in the DFT code, Au's d orbitals hold 9.69 electrons, and dxy + dx²−y² − (dxz + dyz)/2 − dz² is +0.01, with z along the axis of Vzz. These counts move charge from anions to cations, so they compare only between sites with like neighbours, and to about 0.03 electron. A positive imbalance makes Vzz more positive, but uneven p orbitals, which aren't counted, often outweigh it.", "The isomer shift is against a source in Pt, from the density at the nucleus by a straight line that is fitted to the measured shifts of 12 sites. It misses those by nearly a fifth of their range, so the shift isn't given as a value.", "The remaining notes are on the crystal's structure and ground state.", "The magnetic order is undecided, since the lowest states are too close to rank with confidence."]}, "run_times": {"this_property": ["r²SCAN single point with electric field gradients (8 atoms, 3,146 k-points, spin-polarised): 90 s on 16 vCPUs (Intel Xeon).", "r²SCAN single point with electric field gradients on a coarser k-mesh as a check (8 atoms, 1,408 k-points, spin-polarised): 36 s on 16 vCPUs (Intel Xeon).", "r²SCAN single point (8 atoms, 800 k-points, spin-polarised): 53 s on 16 vCPUs (AMD EPYC).", "Together these used 48 vCPU-minutes."]}}